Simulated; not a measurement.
{"material": "amorphous As₃₆Se₆₄", "family": "selector and phase-change alloys", "design": {"base": "Se", "second": "As", "second_percent": 36, "third": null, "third_percent": 0, "fourth": null, "fourth_percent": 0}, "nominal_atomic_percent": {"As": 36.0, "Se": 64.0}, "method": "One cell of this glass, which learned potentials quenched from the melt and DFT then relaxed. One cell's values scatter about the glass's. The melts were cooled under a load, which was chosen to bring six trial glasses near their measured densities. So fast a quench leaves more disorder than a real glass has, and the composition may really crystallise or unmix. VASP then calculated the cells in r²SCAN+rVV10 at one k-point, without spin. A cell counts as relaxed if no force is over 0.15 eV/Å. A learned potential proposes how the ions follow a strain or a field, and directions in which it slides are pinned. That can leave one cell's modulus a fifth too high. The moduli are Voigt's averages, an upper bound. Neighbours are counted within 0.4 Å of the sum of their covalent radii but not across four-membered rings, and their means are over the atoms. The mean bond length averages each kind of bond's median. The formation energy is from the elements' crystals and molecules, whose runs had their own cutoff and k-meshes, with no correction. The electrons' responses are plain r²SCAN's. The spectrum is of independent electrons on a finer mesh, with the empty bands raised by HSE06's shift. Tauc's line is fitted where α is 100,000 to 400,000 per cm. The index is at 1550 nm, from that spectrum alone. The index leaves out the defects' absorption, below the Tauc gap or under 0.25 eV in r²SCAN. A nearly gapless cell's index can be a fifth from the others'.", "check_against_measurements": {"summary": "Against measurements on chalcogenide films and glasses, this method's mean error, and its root-mean-square error in a change, were: density 3% low and 4% (32 cases, and 1 with no value); Young's modulus 14% low and 20% (32 cases); index 7% high and 11% (18 cases); dielectric constant κ 4% high and 24% (8 cases, and 2 with no value); Tauc gap 22% low and 29% (27 cases). Over amorphous materials of all sorts, they were 1% high and 2% for 50 bond lengths, and 1% high and 13% for 53 coordination numbers. Between like materials the Tauc gap did no better than predicting no change. There were too few cases to judge dielectric constant κ. No formation energy or thermal conductivity was compared.", "properties": {"density": {"bar": "met", "least_change_taken_as_resolved": "10%"}, "Young's modulus": {"bar": "missed, with an error in a change of 20%, against a bar of 13% and 44% for predicting no change", "least_change_taken_as_resolved": "22%"}, "refractive index": {"bar": "missed, with an error in a change of 11%, against a bar of 3.5% and 22% for predicting no change", "least_change_taken_as_resolved": "13%"}, "mean bond length": {"bar": "missed, with an error in a change of 2.7% among films, against a bar of 2% and 22% for predicting no change", "least_change_taken_as_resolved": "4%"}, "mean coordination number": {"bar": "missed, with an error in a change of 13% (15% among films), against a bar of 10% and 69% for predicting no change", "least_change_taken_as_resolved": "17%"}}, "failed": {"Tauc gap, between like materials": "an error in a change of 29%, against a bar of 9% and 24% for predicting no change"}}, "atoms_in_the_cell": {"As": 36, "Se": 64}, "density_g_per_cm3": 4.49, "youngs_modulus_gpa": 15.755, "mean_coordination": 2.36, "mean_bond_length_angstrom": 2.423, "formation_energy_ev_per_atom": -0.027, "static_dielectric_constant": 10.401, "refractive_index": 2.858, "tauc_gap_ev": 1.522, "bulk_modulus_gpa": 13.752, "shear_modulus_gpa": 6.018, "electronic_dielectric_constant": 7.914, "hse06_gap_between_levels_at_gamma_ev": 1.782, "failures": [], "structure_from_the_learned_potential": {"cubic_cell_side_angstrom": 14.253, "positions_angstrom": {"As": [[11.078, 4.795, 4.192], [7.388, 3.953, 0.753], [12.909, 12.218, 9.341], [7.775, 0.638, 11.405], [4.256, 13.975, 11.099], [8.708, 10.385, 6.082], [0.199, 10.62, 1.302], [11.391, 9.204, 8.237], [1.752, 11.629, 4.321], [4.7, 5.668, 2.265], [5.909, 13.225, 2.812], [5.522, 4.116, 9.348], [3.208, 9.015, 9.075], [11.092, 1.934, 12.346], [7.664, 1.321, 4.41], [3.134, 10.136, 5.864], [8.848, 3.752, 10.25], [3.605, 11.992, 0.123], [2.334, 5.313, 13.376], [1.277, 4.668, 8.078], [0.939, 1.154, 10.009], [12.222, 13.38, 0.342], [7.185, 12.59, 14.138], [0.193, 7.704, 6.951], [5.581, 8.644, 3.998], [4.862, 2.685, 6.177], [8.808, 9.828, 2.255], [7.221, 7.258, 0.126], [0.434, 11.125, 10.736], [1.146, 0.368, 6.624], [13.923, 7.063, 1.058], [1.069, 3.739, 2.067], [12.044, 1.491, 3.066], [8.637, 9.653, 10.516], [5.169, 10.245, 11.35], [11.635, 10.321, 12.491]], "Se": [[11.57, 7.716, 0.624], [0.921, 6.835, 9.087], [5.599, 1.473, 12.146], [11.193, 9.283, 2.414], [7.567, 5.349, 9.019], [2.236, 5.849, 2.318], [2.058, 0.258, 11.954], [7.234, 0.845, 2.072], [10.032, 8.553, 12.129], [13.405, 9.195, 11.353], [5.292, 10.853, 5.043], [13.216, 4.868, 1.815], [8.743, 11.586, 3.93], [10.728, 5.097, 10.84], [6.596, 3.483, 4.742], [11.791, 1.215, 5.439], [7.344, 5.291, 12.991], [9.193, 11.369, 0.415], [10.026, 2.679, 8.41], [4.984, 3.643, 1.053], [0.248, 13.037, 1.149], [9.285, 13.572, 8.353], [12.736, 1.426, 14.04], [11.028, 10.739, 6.367], [0.247, 6.54, 13.037], [3.119, 8.934, 11.498], [7.726, 12.002, 7.689], [7.867, 5.939, 2.092], [12.617, 3.429, 5.55], [0.181, 12.556, 5.937], [14.08, 3.144, 10.893], [5.683, 10.748, 0.369], [4.853, 10.84, 9.039], [8.235, 1.383, 7.654], [12.091, 7.218, 7.051], [1.189, 10.282, 8.626], [9.157, 8.355, 8.528], [10.108, 2.998, 2.878], [14.244, 10.142, 3.677], [2.548, 4.638, 11.023], [6.688, 8.339, 11.17], [11.023, 4.251, 13.021], [4.843, 7.408, 0.592], [10.992, 13.725, 2.396], [8.825, 7.358, 5.274], [6.498, 7.279, 5.755], [0.703, 5.573, 5.898], [4.502, 4.815, 7.28], [4.331, 0.688, 8.872], [2.774, 3.039, 4.964], [13.034, 0.15, 10.326], [7.485, 12.499, 11.735], [2.905, 13.369, 7.806], [1.615, 3.136, 14.039], [9.454, 5.143, 5.927], [3.327, 8.048, 4.638], [3.845, 13.839, 1.654], [13.398, 3.58, 8.658], [5.733, 14.175, 5.028], [10.936, 11.851, 10.675], [9.007, 1.166, 13.419], [2.081, 0.87, 4.467], [4.525, 5.901, 10.596], [2.58, 10.193, 1.372]]}}, "structure_relaxed_by_dft": {"cubic_cell_side_angstrom": 14.206, "positions_angstrom": {"As": [[11.071, 4.786, 4.164], [7.472, 3.997, 0.712], [12.791, 12.075, 9.496], [7.678, 0.735, 11.407], [4.22, 13.875, 11.102], [8.677, 10.392, 6.003], [0.16, 10.561, 1.398], [11.31, 9.442, 8.202], [1.702, 11.544, 4.426], [4.755, 5.599, 2.274], [5.776, 13.239, 2.721], [5.581, 4.174, 9.286], [3.174, 8.934, 9.094], [11.0, 1.867, 12.285], [7.658, 1.27, 4.39], [3.114, 10.02, 5.923], [8.926, 3.72, 10.081], [3.458, 11.905, 0.106], [2.414, 5.27, 13.312], [1.197, 4.731, 7.901], [0.977, 1.187, 9.932], [12.142, 13.233, 0.361], [7.055, 12.54, 14.026], [0.184, 7.858, 6.928], [5.639, 8.678, 3.993], [4.833, 2.686, 6.156], [8.774, 9.714, 2.128], [7.202, 7.319, 0.173], [0.417, 11.003, 10.88], [1.224, 0.375, 6.637], [13.928, 6.997, 1.144], [1.18, 3.59, 1.941], [12.026, 1.407, 3.064], [8.666, 9.619, 10.677], [5.186, 10.232, 11.337], [11.675, 10.084, 12.624]], "Se": [[11.539, 7.557, 0.691], [0.863, 6.868, 9.035], [5.488, 1.472, 12.188], [11.196, 9.322, 2.301], [7.639, 5.411, 8.972], [2.281, 5.717, 2.272], [1.951, 0.105, 11.854], [7.192, 0.844, 2.038], [10.027, 8.355, 12.186], [13.24, 9.059, 11.158], [5.216, 10.85, 5.054], [13.271, 4.759, 1.804], [8.532, 11.469, 3.776], [10.833, 4.991, 10.77], [6.673, 3.465, 4.84], [11.78, 1.217, 5.44], [7.399, 5.397, 12.941], [9.057, 11.274, 0.265], [10.017, 2.647, 8.172], [5.044, 3.63, 0.989], [0.218, 12.978, 1.206], [9.023, 13.452, 8.448], [12.664, 1.309, 13.957], [10.922, 11.004, 6.337], [0.364, 6.598, 13.049], [3.137, 8.889, 11.525], [7.514, 12.012, 7.507], [7.841, 5.928, 2.122], [12.678, 3.401, 5.455], [0.135, 12.554, 6.004], [14.026, 3.175, 10.775], [5.564, 10.679, 0.292], [4.885, 10.698, 8.992], [8.164, 1.361, 7.607], [12.02, 7.455, 7.028], [1.172, 10.31, 8.712], [9.109, 8.499, 8.545], [10.14, 2.99, 2.815], [14.146, 10.055, 3.775], [2.56, 4.702, 10.928], [6.714, 8.298, 11.227], [10.954, 4.186, 12.978], [4.818, 7.408, 0.638], [10.92, 13.597, 2.421], [8.929, 7.391, 5.37], [6.578, 7.331, 5.767], [0.567, 5.734, 5.787], [4.499, 4.832, 7.239], [4.35, 0.619, 8.864], [2.771, 3.017, 4.894], [12.979, 0.213, 10.016], [7.392, 12.539, 11.597], [2.946, 13.252, 7.77], [1.643, 3.063, 13.834], [9.513, 5.153, 5.966], [3.408, 7.974, 4.649], [3.747, 13.854, 1.487], [13.314, 3.603, 8.532], [5.676, 14.144, 4.968], [10.963, 11.894, 11.075], [8.99, 1.066, 13.429], [2.114, 0.822, 4.445], [4.561, 5.949, 10.528], [2.538, 10.185, 1.543]]}}, "run_times": ["melt and quench on a learned NEP in LAMMPS, and an anneal on PET-MAD-S 1.6, 6 runs (100 atoms): 827 to 885 s each on 4 vCPUs (AMD EPYC, Intel Xeon).", "r²SCAN+rVV10 relaxation in VASP, 6 runs (100 atoms): 486 to 1,568 s each on 16 vCPUs (AMD EPYC).", "r²SCAN response to a field in VASP, 4 runs (100 atoms): 965 to 2,061 s each on 16 vCPUs (AMD EPYC).", "r²SCAN+rVV10 force constants in VASP, 4 runs (100 atoms): 371 to 847 s each on 16 vCPUs (AMD EPYC, Intel Xeon).", "r²SCAN+rVV10 elastic constants in VASP, 6 runs (100 atoms): 605 to 753 s each on 16 vCPUs (AMD EPYC, Intel Xeon).", "HSE06 levels in VASP, 4 runs (100 atoms): 133 to 297 s each on 16 vCPUs (AMD EPYC).", "r²SCAN optical spectrum in VASP, 4 runs (100 atoms): 310 to 749 s each on 16 vCPUs (AMD EPYC, Intel Xeon)."]}